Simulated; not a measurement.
{"material": "amorphous Ti₈₈Sc₁₂ oxide", "nominal_atomic_percent": {"O": 65.99, "Sc": 4.08, "Ti": 29.93}, "how_its_cells_were_made": "The learned potential PET-MAD-S 1.6 cooled 6 melts of about 100 atoms (starting temperature 2800 to 3200 K) at 62 to 71 K/ps, with its pressure corrected to DFT's, to 45% of their starting temperature, and then to 300 K in a few ps. VASP, in r²SCAN+rVV10 without spin, then relaxed each glass's atoms and volume at 0 K. Springs kept the hot anions from pairing. So fast a quench leaves more disorder than a real glass has, and the composition may really crystallise or unmix.", "cell": "Number 3 of 6. One cell's values scatter about the glass's.", "atoms_in_the_cell": {"O": 66, "Sc": 4, "Ti": 30}, "structure": {"method": "A learned potential's quench, last relaxed in r²SCAN+rVV10 by our DFT code.", "cubic_cell_side_angstrom": 10.523, "positions_angstrom": {"O": [[3.48, 8.41, 5.55], [0.93, 4.15, 3.98], [9.05, 5.08, 2.92], [7.94, 1.13, 2.59], [9.57, 3.0, 1.65], [6.03, 10.25, 1.55], [0.71, 3.66, 9.16], [2.36, 5.69, 6.18], [5.56, 8.19, 7.01], [1.94, 9.85, 4.32], [7.67, 7.02, 8.84], [0.7, 0.3, 7.13], [1.06, 6.49, 4.1], [3.3, 3.4, 4.15], [1.45, 1.93, 0.98], [9.75, 2.56, 7.42], [10.0, 10.2, 1.32], [3.01, 5.67, 2.57], [3.44, 9.8, 7.53], [0.86, 1.72, 3.69], [2.84, 1.09, 5.78], [2.48, 1.87, 9.04], [6.79, 3.57, 1.35], [9.27, 7.28, 3.9], [5.11, 5.88, 7.71], [4.31, 5.94, 4.86], [7.59, 9.24, 3.05], [6.16, 4.43, 3.77], [0.78, 8.48, 6.26], [6.72, 7.11, 4.94], [9.53, 9.69, 5.01], [8.41, 8.08, 6.61], [4.96, 3.27, 6.2], [10.41, 6.01, 9.26], [10.32, 1.18, 9.42], [2.84, 7.07, 8.14], [7.37, 5.13, 6.87], [1.1, 4.54, 1.06], [1.94, 9.73, 10.1], [4.62, 0.52, 9.98], [9.85, 8.73, 8.78], [10.32, 7.14, 1.21], [3.91, 2.8, 0.76], [2.62, 6.81, 0.19], [5.53, 6.01, 0.07], [8.56, 3.53, 9.63], [6.86, 6.6, 2.22], [8.44, 0.3, 7.48], [3.06, 4.72, 9.23], [5.28, 1.8, 2.9], [8.9, 3.64, 4.87], [5.51, 0.61, 7.11], [3.35, 10.52, 1.91], [6.85, 9.97, 5.34], [4.74, 10.17, 4.26], [7.85, 0.76, 10.25], [4.74, 7.88, 2.77], [7.36, 2.68, 7.39], [4.62, 8.28, 9.94], [8.01, 8.37, 0.63], [8.5, 5.64, 0.4], [10.09, 5.32, 6.38], [1.93, 8.23, 2.48], [6.78, 1.9, 4.74], [1.53, 3.25, 6.64], [5.84, 3.69, 9.23]], "Sc": [[0.53, 8.48, 4.11], [1.41, 5.32, 7.91], [7.92, 3.18, 2.97], [5.93, 8.04, 1.02]], "Ti": [[4.02, 6.37, 9.56], [2.1, 9.89, 6.21], [5.68, 6.41, 3.69], [0.65, 2.97, 2.33], [5.19, 3.07, 4.37], [1.02, 2.04, 7.92], [8.71, 6.68, 2.09], [3.62, 9.73, 9.37], [7.06, 1.06, 6.46], [6.87, 4.56, 10.51], [9.82, 9.4, 7.04], [10.09, 5.39, 4.48], [8.1, 8.6, 4.7], [8.59, 1.75, 8.91], [5.87, 4.09, 7.5], [7.01, 6.99, 7.18], [9.19, 7.43, 9.83], [0.75, 0.38, 0.25], [2.52, 3.24, 10.27], [3.78, 6.85, 6.58], [6.45, 0.3, 3.51], [8.86, 3.91, 6.6], [1.68, 6.59, 1.61], [10.05, 4.5, 10.37], [2.6, 5.27, 4.25], [4.96, 9.65, 6.11], [3.37, 9.24, 3.19], [4.61, 1.11, 1.21], [8.14, 10.33, 1.26], [1.95, 2.4, 5.0]]}}, "density": {"method": "The volume that VASP's r²SCAN+rVV10 gave after the learned potential's quench.", "known_error": "It was 4% from the measured density (root mean square) in 45 oxide glasses and dense films.", "g_per_cm3": 3.81}, "thermal_conductivity": {"method": "Calculated by the harmonic theory of Allen and Feldman, in r²SCAN+rVV10 without spin, by our plane-wave PAW DFT code. That relaxed the cell's atoms again at its volume, to 0.003 eV/Å, and found its force constants by perturbation theory, at 500 eV and Γ. They were interpolated to 4×4×4 wavevectors, with the long-ranged forces of the Born charges. A mode's diffusivity sums its couplings to the others by the heat flux, and we gave that sum's delta function a Gaussian's standard deviation of 1.2 meV, which is four spacings of the lower half of the modes. The modes have Bose–Einstein statistics, and the structure is frozen at every temperature. Anharmonicity, the long free paths of sound waves, any electrons' heat and a film's interfaces are left out.", "known_error": "It usually reads low, and it failed its check on films. For about 55 bulk oxide glasses at room temperature, it gave a median 0.8 of the measured value, and 0.65 to 1.1 for eight in ten. About a quarter of those were measured as diffusivities, which we multiplied by our own heat capacities. For 19 oxide and nitride films the median was 0.8 too, but that range was 0.5 to 1.6, and it predicted the changes between one laboratory's films no better than assuming none. In–Zn and In–Ga–Zn oxides read 0.45 to 0.75, and no oxide of Hf or Zr could be checked. Other temperatures are nearly unchecked, and the cold values can be much lower still, as Si₃N₄'s was at 100 K.", "at_300_k_w_per_m_k": 1.1, "along_x_y_and_z_at_300_k_w_per_m_k": [1.13, 1.06, 1.12], "by_temperature_w_per_m_k": {"100 K": 0.492, "150 K": 0.725, "200 K": 0.894, "250 K": 1.01, "300 K": 1.1, "400 K": 1.21, "500 K": 1.27, "600 K": 1.31}}, "dielectric_response": {"method": "Perturbation theory in r²SCAN+rVV10 by our DFT code, on a shifted 2×2×2 mesh, with the ions' part from the harmonic modes at Γ. One soft mode can dominate that part in a cell.", "known_error": "These weren't themselves checked against measurements. In 356 oxide cells both constants were a median 2% above those of a method in VASP, whose static constant erred by about 25% against measured oxides. That one was 1.6 to 1.8 times too high for five of nine films with much La or Zr, and only 0.4 to 0.6 of the four highest measured constants, those of Nb₂O₅, SrTa₂O₆, LaLuO₃ and a bismuth borate.", "electronic_dielectric_constant": 5.25, "static_dielectric_constant": 26.1, "mean_born_charges_e": {"O": -2.6, "Sc": 4.11, "Ti": 5.18}}, "run_times": ["r²SCAN+rVV10 relaxation, perturbation theory with a field and Allen–Feldman sums in our DFT code (100 atoms): 488 s on 16 vCPUs (AMD EPYC)."]}